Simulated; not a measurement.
{"formula": "Ag2CdO4", "space_group": "I4_1/a", "property": "point defect", "of": {"defect": "interstitial O"}, "method": {"name": "r²SCAN supercell at one k-point, searched from several starting structures in PBEsol, relaxed in VASP, given its energies by single points in our DFT code, corrected for its size, and set against HSE06's band edges", "program": "VASP 6.6.1 for the supercells' structures, with our DFT code for their energies, our DFT code for the band edges and the permittivity, and pydefect 0.10.1 for the correction", "known_error": "This sort of defect wasn't checked systematically, but donors' levels deeper than 0.1 eV were 0.4 eV from measured ones on average, and anion vacancies' 0.6 eV; formation energies were 0.5 eV off for Schottky and Frenkel pairs, nearly all in halides, and a like calculation of neutral oxygen vacancies was 0.8 eV off. All those tests but the oxygen vacancies' had VASP's energies for the supercells, and not our DFT code's. The cells weren't relaxed again in our DFT code, which would usually change the energies only slightly. A capture's relaxation and emission peak are more sensitive to that."}, "notes": ["Charges from +2 to −2 were calculated, in a supercell of 70 atoms whose images lie 10.0 Å apart. There, at one mean-value k-point, away from Γ, VASP relaxed 18 defect structures with PBEsol, and then, with r²SCAN, the best at each charge that the defect held. A relaxation stops, often at its first step in the second functional, once it is predicted to gain under 4 meV more in the first or 8 meV in the second, and that gain is counted. One that runs out of steps may have up to 50 meV left. The size correction (after Kumagai and Oba) uses a static permittivity of 11.9 to 16.8 by axis.", "Each charge's spin was chosen at a k-point that splits degenerate levels, and in PBEsol unless another came close there, so a higher one may be the true one. Only its likeliest places were calculated, so a lower one may have been missed. Only the nearest neighbours are listed, so longer bonds may be left out.", "The remaining notes are on the crystal's structure and ground state.", "The gap of an oxide of Zn, Cd, In or tetravalent Sn in r²SCAN is often half the real one."], "caution": "Some of these results are doubtful; see the notes after them.", "structure": {"origin_choice": 2, "cell": {"a": 5.874, "c": 10.033}, "sites": [["Ag", "8c", 0, 0, 0], ["Cd", "4b", 0, 0.25, 0.625], ["O", "16f", 0.1541, 0.0503, 0.8245]], "relaxed_in": "r²SCAN", "starting_structure": "a guess, made by putting other elements into another crystal's structure, and relaxing or resizing it with learned potentials"}, "values": {"host_band_gap_eV": 2.15, "stable_charges": [1, 0], "transition_levels": [{"charges": "+1/0", "above_valence_band_eV": 0.92, "below_conduction_band_eV": 1.24}], "formation_energy_with_fermi_level_at_valence_band_top_eV": {"+1": 0.86, "0": 1.77}, "formation_energy_with_fermi_level_in_mid_gap_eV": 1.77, "growth_for_these_energies": {"chemical_potentials_from_elements_at_0_K_eV": {"O": -0.14}, "in_equilibrium_with": ["solid AgO from the Materials Project", "solid CdO from the Materials Project"]}, "unpaired_electrons": {"+1": 1, "0": 0}, "capture_of_a_carrier": {"charge_before": 1, "captures": "electron", "zero_phonon_line_eV": 1.24, "relaxation_energy_eV": 0.47, "mean_phonon_energy_meV": 49, "huang_rhys_factor": null, "classical_barrier_to_nonradiative_capture_eV": 0.31, "emission_peak_if_radiative_eV": 0.76, "emission_width_at_300_K_eV": 0.42}}, "ground_state": {"method": "r²SCAN", "program": "our DFT code", "energy_above_hull_meV_per_atom": 0, "magnetic_order": "none"}, "notes_on_the_results": {"notes": ["Aligned by the mean electrostatic potential, HSE06's valence-band top lies 0.87 eV below r²SCAN's, and its conduction-band bottom 0.21 eV above r²SCAN's, whose gap is 1.08 eV with the supercell's settings. Unless it is said below, a deep level stays put while those edges move, so its depth changes by that edge's shift.", "The formation energies and levels are from single points in our DFT code with r²SCAN, at the same k-point, on the structures that VASP relaxed: the perfect cell's and the defect's at charges of +2, +1, 0 and −2. The elements' energies are our DFT code's too, as the chemical potentials are. The structures, the spins, the orbitals that decide which states count and the relaxation that follows a capture are VASP's. So are r²SCAN's own gap and band edges above.", "At a charge of 0, it has 1 O at 1.37 Å. At a charge of +1, with one unpaired electron and 61% of the atoms' spin on two O, it has 1 O at 1.33 Å.", "By these energies the crystal can't form from O₂ at 1000 K and 1 bar (−1.10 eV for O), so the growth that needs the least of that gas is taken, whether or not it is the best. From its element at 0 K, whatever else that would form, it costs 0.14 eV less.", "At a charge of +1 the defect can capture an electron from the conduction-band bottom, which frees 1.24 eV. The atoms then move, by 7.2 amu^½ Å in mass-weighted distance, and give 0.47 eV to phonons, so the emission peaks at 0.76 eV. Of that relaxation, 0.07 eV is the correction for the cell's size, mostly for the ions' polarisation beyond it. The motion and its forces are only those within the cell. By the forces that set off that motion, the phonons' mean energy is 49 meV, and so the Huang–Rhys factor is 9.7. That makes the band 0.36 eV wide at half its height in the cold, and 0.42 eV at 300 K. The two states' parabolas cross 0.31 eV up, which is the classical barrier to capture without light. Any error in HSE06's gap passes into these energies. Stiff modes rule the phonons' mean energy, and far softer ones the atoms' motion, so that Huang–Rhys factor can't be trusted. In our tests in GaN, this method's emission peaks were 0.15 to 0.9 eV too low.", "With the Fermi level at the valence-band top, the formation energy is 2.09 eV at a charge of +2 and 9.82 eV at −2. By these runs those charges are never stable, and in a larger cell the defect may not keep them."]}, "run_times": {"this_property": ["Our DFT code, r²SCAN single point, 6 runs: from 5 s (14 atoms, 4×4×4 k-mesh) to 58 s (71 atoms, 1 k-point, spin-polarised, charged cell) on 4 vCPUs, summing to 2.9 min.", "Our DFT code, HSE06 single point with band energies (14 atoms, 5×5×5 k-mesh, bands at 2 k-points): 81 s on 16 vCPUs (AMD EPYC).", "Our DFT code, r²SCAN single point with band energies (14 atoms, 5×5×5 k-mesh, bands at 4 k-points): 9 s on 4 vCPUs (AMD EPYC).", "Our DFT code, r²SCAN DFPT Γ-point phonons, permittivity and Born charges with their ground state (14 atoms, 128 k-points, further k-points of its own for the field's response): 59 s on 16 vCPUs (AMD EPYC).", "pydefect, finite-size charge corrections, 17 runs: 2 to 3 s each on 4 vCPUs, summing to 38 s.", "Its runs, timed or not, include those on the perfect crystal, and any on an element, but not those behind its hull of competing phases."]}}